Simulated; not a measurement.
{"formula": "Sb2S3", "space_group": "P-1", "property": "Seebeck coefficient against doping and temperature", "of": {"carriers": "holes"}, "method": {"name": "Boltzmann equation at a constant relaxation time, on HSE06's bands with spin–orbit coupling, as our own script fitted them to its levels and r²SCAN's", "program": "The DFT code and BoltzTraP2 26.3.1", "known_error": "In our only tests with gaps over 1 eV in r²SCAN, on three oxides and TiCoSb, whose gaps reach 2.2 eV, it fell short of all 14 measured coefficients, typically by a third. Our checks add no k-points between the lines that a note describes, so a value can occasionally be off by several times what they show, above all where many bands cross near an edge, as in a supercell."}, "notes": ["Each mass is that of one parabolic band with as many holes and the same conductivity or Seebeck coefficient.", "The values without an axis are for grains of all orientations side by side. In so low a symmetry the axes are the conductivity's principal ones, which are found anew at each doping and temperature.", "While one sign of carrier conducts, the coefficient depends on how the relaxation time changes with energy, and not on its length. The second set of values has scattering in proportion to the density of states, which in doped crystals missed measurements by more, nearly always falling short, and sometimes had the wrong sign.", "The highest power factor is sought among the dopings of 10¹⁷ to 10²¹ per cm³ that give the coefficient the carriers' own sign, and leave the Fermi level within 0.5 eV of the gap.", "Doping only moves the Fermi level in the static crystal's bands, which is crude at 10²¹ per cm³. Phonon drag and polarons are left out, and whether the crystal can be so doped or so heated isn't calculated.", "The remaining notes are on the crystal's structure and ground state.", "The gap in r²SCAN+rVV10 is typically 20 to 30% too narrow, by our tests."], "caution": "The crystal's structure or ground state is in some doubt; see the notes after the results.", "values": {"net_doping_per_cm3": [1e+18, 1e+19, 1e+20, 1e+21], "seebeck_coefficient_microvolt_per_K": {"300 K": [565, 367, 177, 46], "600 K": [650, 452, 258, 97], "900 K": [706, 508, 312, 136]}, "seebeck_coefficient_with_scattering_by_density_of_states_microvolt_per_K": {"300 K": [525, 328, 142, -8], "600 K": [598, 400, 204, 29], "900 K": [645, 447, 250, 67]}, "seebeck_coefficient_by_axis_microvolt_per_K": {"best conducting": {"300 K": [563, 366, 174, 54], "600 K": [643, 445, 252, 108], "900 K": [710, 511, 317, 143]}, "second": {"300 K": [570, 372, 182, 28], "600 K": [655, 456, 259, 71], "900 K": [692, 494, 295, 109]}, "third": {"300 K": [558, 361, 176, 60], "600 K": [662, 464, 272, 122], "900 K": [733, 535, 340, 169]}}, "conductivity_over_relaxation_time_1e18_per_ohm_m_s": {"300 K": [0.022, 0.21, 2.1, 14], "600 K": [0.017, 0.17, 1.7, 12], "900 K": [0.014, 0.13, 1.3, 10]}, "conductivity_over_relaxation_time_by_axis_1e18_per_ohm_m_s": {"best conducting": {"300 K": [0.032, 0.31, 3.0, 20], "600 K": [0.024, 0.24, 2.3, 18], "900 K": [0.019, 0.19, 1.8, 15]}, "second": {"300 K": [0.024, 0.24, 2.3, 15], "600 K": [0.02, 0.2, 1.9, 13], "900 K": [0.015, 0.15, 1.5, 10]}, "third": {"300 K": [0.0093, 0.092, 0.85, 6.4], "600 K": [0.0076, 0.075, 0.73, 6.0], "900 K": [0.0064, 0.064, 0.63, 5.5]}}, "fermi_level_below_the_valence_band_top_eV": {"300 K": [-0.11, -0.05, 0.02, 0.17], "600 K": [-0.28, -0.16, -0.03, 0.15], "900 K": [-0.47, -0.29, -0.11, 0.11]}, "conductivity_mass_in_electron_masses": {"300 K": [1.3, 1.3, 1.4, 2.1], "600 K": [1.6, 1.6, 1.7, 2.3], "900 K": [2.1, 2.1, 2.2, 2.7]}, "seebeck_mass_in_electron_masses": {"300 K": [1.7, 1.7, 1.7, 1.5], "600 K": [1.7, 1.7, 1.7, 1.7], "900 K": [1.7, 1.7, 1.7, 1.8]}, "highest_power_factor_over_relaxation_time_1e10_W_per_m_K2_s": {"300 K": 6.5, "600 K": 14, "900 K": 20}, "doping_at_that_power_factor_per_cm3": {"300 K": 1e+20, "600 K": 3e+20, "900 K": 6e+20}, "seebeck_coefficient_at_that_power_factor_microvolt_per_K": {"300 K": 157, "600 K": 163, "900 K": 170}, "gap_of_these_bands_eV": 2.41}, "structure": {"cell": {"a": 6.211, "b": 8.804, "c": 10.501, "alpha": 100.19, "beta": 97.85, "gamma": 89.09}, "sites": [["Sb", "2i", 0.0624, 0.1378, 0.1507], ["Sb", "2i", 0.1632, 0.8184, 0.3454], ["Sb", "2i", 0.42, 0.6965, 0.6632], ["Sb", "2i", 0.3882, 0.3664, 0.8343], ["S", "2i", 0.0593, 0.0904, 0.3766], ["S", "2i", 0.0383, 0.27, 0.8752], ["S", "2i", 0.2321, 0.394, 0.2366], ["S", "2i", 0.2777, 0.4308, 0.6141], ["S", "2i", 0.3106, 0.7678, 0.8841], ["S", "2i", 0.4879, 0.892, 0.2608]], "relaxed_in": "r²SCAN+rVV10", "starting_structure": "a guess, made by putting other elements into another crystal's structure, and relaxing or resizing it with learned potentials"}, "ground_state": {"method": "r²SCAN+rVV10", "program": "dft", "energy_above_hull_meV_per_atom": 39, "magnetic_order": "none"}, "notes_on_the_results": {"notes": ["The bands are r²SCAN's, corrected by a fit to HSE06's own levels at 36 k-points. Near the edges the fit misses a point that is left out of it by about 6 meV, on average.", "The bands have a gap of 2.41 eV, against a gap of 1.95 eV in r²SCAN with spin–orbit coupling.", "Within 0.3 eV of their top, the valence bands have maxima at a point near k = (0.13, 0.02, −0.19) (2 valleys), at the zone-boundary point k = (0, 0.5, 0) (one valley, 0.21 eV lower), at a point near k = (0.2, 0, 0.33) (2 valleys, 0.23 eV lower) and at the zone-boundary point k = (0, 0.5, 0) (one valley, 0.26 eV lower). Here k is in the reciprocal axes of the conventional cell. Valleys with a barrier of under 15 meV between them count as one. Where two bands cross, the interpolation can make the crossing look like a valley.", "The sums count the calculated bands' states within 1.2 eV of the band edges, with BoltzTraP2's limit on the Fermi function's argument (fd._FD_XMAX) set to 60. For the second set, our script finds the mean squared velocity at each energy in bins of 0.005 meV, on up to eight randomly shifted k-meshes.", "BoltzTraP2 interpolated the bands from 1,084 k-points that symmetry leaves distinct, and misses further points near the edges by about 1 meV. The crystal's lattice planes lie up to 10.2 Å apart, so each k-point near a band edge was put on a line of 12 across the zone, at right angles to those planes. As a check, the sums were repeated with lines of half as many, and with a Fourier series that is smoother from one line to the next, each time with other random shifts. That changes the given tables of Seebeck coefficients and conductivities by 4% or less, with a coefficient's size taken as at least 86 μV/K and at most 500.", "The remaining notes are on the crystal's structure and ground state.", "The crystal lies 39 meV per atom above another structure of this formula, one from the Materials Project in space group Pnma, whose strongest bonds, judged by their lengths, form chains."]}, "run_times": {"this_property": ["r²SCAN single point (20 atoms, 24 k-points): 18 s on 4 vCPUs (AMD EPYC).", "r²SCAN single point (20 atoms, 72 k-points): 14 s on 16 vCPUs (AMD EPYC).", "r²SCAN single point with band energies, 3 runs (20 atoms, 24 k-points): from 9 s (bands at 15 k-points) to 14 s (bands at 45 k-points) on 16 vCPUs (AMD EPYC), summing to 36 s.", "r²SCAN+SOC single point with band energies, 9 runs (20 atoms, 24 k-points): from 23 s (bands at 6 k-points) to 77 s (bands at 74 k-points) on 16 vCPUs (AMD EPYC), summing to 8.0 min.", "Gaussian-process model of a hybrid's correction to the bands, 3 runs: 2 to 4 s each on 4 vCPUs (AMD EPYC), summing to 9 s.", "HSE06+SOC single point with band energies, 4 runs (20 atoms, 8 k-points, light settings): from 78 s (bands at 6 k-points) to 2.0 min (bands at 9 k-points) on 32 vCPUs (AMD EPYC), summing to 6.6 min.", "r²SCAN+SOC single point with band energies, 10 runs (20 atoms, 24 k-points): from 62 s (bands at 72 k-points) to 3.8 min (bands at 71 k-points) on 16 vCPUs (Intel Xeon), summing to 22 min.", "BoltzTraP2, band interpolation and Boltzmann transport, 3 runs (20 atoms, 19 bands): from 11 s (859 irreducible k-points) to 33 s (1,084 irreducible k-points) on 4 vCPUs (AMD EPYC), summing to 62 s.", "BoltzTraP2, band interpolation and search for valleys (20 atoms, 19 bands, 378 irreducible k-points): 4 s on 4 vCPUs (AMD EPYC).", "Together these used 12 vCPU-hours."]}}